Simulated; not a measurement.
{"formula": "Ta5Si3", "space_group": "I4/mcm", "property": "relaxed structure and ground state", "method": {"name": "PBE", "program": "VASP 6.6.1", "in_general": "The crystal is relaxed with density functional theory in VASP, a plane-wave PAW code, using PBE, a GGA functional, with spin. DFT starts from a learned potential's guess (PET-MAD or PET-OMat) where that lies near the starting structure, and from the starting structure too where the guess goes far. A few collinear magnetic orders are tried wherever a moment survives, and the relaxation keeps the starting symmetry unless such an order lowers it. All this is at 0 K, for perfectly ordered crystals, without zero-point energy, spin–orbit coupling, a Hubbard U or long-range dispersion forces. VASP gives the energies, forces and stresses, and our own optimiser moves the atoms and the cell, with the stress corrected for the finite cutoff."}, "structure": {"cell": {"a": 6.555, "c": 11.933}, "sites": [["Ta", "4c", 0, 0, 0], ["Ta", "16l", 0.1646, 0.6646, 0.1503], ["Si", "4a", 0, 0, 0.25], ["Si", "8h", 0.3699, 0.8699, 0]], "relaxed_in": "PBE", "starting_structure": "a measured one from the Crystallography Open Database", "before_relaxation": {"space_group": "I4/mcm", "cell": {"a": 6.517, "c": 11.873}, "sites": [["Ta", "4c", 0, 0, 0], ["Ta", "16l", 0.166, 0.666, 0.15], ["Si", "4a", 0, 0, 0.25], ["Si", "8h", 0.375, 0.875, 0]]}}, "values": {"volume_Å3_per_atom": 16.02, "density_g_per_cm3": 12.81, "formation_energy_eV_per_atom": -0.615, "band_gap_eV": 0.0, "magnetic_order": "none"}, "measured": ["Measured at an unlisted temperature: a = 6.517 Å and c = 11.873 Å (Planseeberichte für Pulvermetallurgie 9, 54, 1961; COD 1528331). The relaxed volume is 1.7% larger. In the measured cell, the relaxed fractional coordinates put every atom within 0.05 Å of its measured place. One Si atom's nearest Si in the measured crystal lies at 2.30 Å, and in the relaxed one those two lie 2.41 Å apart. Either the calculation or the measurement may be at fault, since published coordinates are often much less sure than the cell."], "notes_on_the_results": {"notes": ["Relaxed Ta₅Si₃: space group I4/mcm, 16 atoms in the primitive cell, 16.02 Å³ per atom, 12.81 g/cm³", "Neighbours: Ta1 has 6 Si (4 at 2.57 and 2 at 2.98 Å) and 8 Ta at 3.04 Å. Ta2 has 5 Si (1 at 2.62, 2 at 2.65 and 2 at 2.72 Å) and 10 Ta at 2.86 to 3.46 Å. Si1 has 10 Ta (8 at 2.72 and 2 at 2.98 Å). Si2 has 1 Si at 2.41 Å and 8 Ta (2 at 2.57, 2 at 2.62 and 4 at 2.65 Å).", "Formation energy: −0.615 eV per atom, from bcc Ta (space group Im-3m) and Si (space group Fd-3m).", "Magnetism: no moments. No lower state came from starting with parallel spins.", "Band gap (PBE): none, so it is a metal. The density of states at the Fermi level, averaged over about 0.1 eV, is 0.37 per eV per atom."]}, "run_times": {"this_calculation": ["VASP, PBE single point, 4 runs (16 atoms): from 32 s (16 k-points, spin-polarised, light settings) to 56 s (5×5×5 k-mesh, spin-polarised, light settings) on 32 vCPUs, summing to 3.0 min.", "The learned potential PET-OMat, finite-difference Hessian to precondition DFT's relaxation, 2 runs (16 atoms): 7 to 10 s each on 4 vCPUs (Intel Xeon).", "VASP, PBE relaxation, 2 runs (16 atoms): 96 s (75 k-points, 3 steps) and 3.6 min (200 k-points, 2 steps) on 32 vCPUs (AMD EPYC).", "VASP, PBE single point with band energies (16 atoms, 200 k-points, bands at 61 k-points): 83 s on 32 vCPUs (Intel Xeon).", "Together these used 5.1 vCPU-hours."]}}